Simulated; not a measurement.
{"formula": "Ca3RhIn3Sn2", "space_group": "P-62m", "property": "optical response and colour of a metal", "method": {"name": "r²SCAN", "program": "dft", "known_error": "In our tests on 21 metals, its reflectance near 633 nm missed the measured one by 4 percentage points in the median, but by 19 to 28 in copper, TiN and AuAl₂, and in an earlier test by 38 in VN."}, "notes": ["The spectrum is that of independent particles, without local fields or spin–orbit coupling. The free electrons' damping isn't calculated, but taken as 0.1 eV. The transitions between bands are smeared by 0.1 eV, and their lifetimes, which would smooth peaks and dips, are left out.", "A reflectance is a flat surface's at normal incidence, and the colour is that of its mirror reflection in daylight. They and ε are means over polarisations. The film is free-standing and has that mean ε, and the sunlight is AM1.5G. The sphere is far smaller than the wavelength, and a value for a range is a mean over photon energy. The dip is the lowest clear local minimum from 390 to 750 nm, and its place is only rough.", "The lowest plasmon is taken as the first energy at which ε₁ rises through zero with an ε₂ under 2, or under 5 if that zero is sharp. The strongest peak of energy loss can lie far higher. Over 8 eV ε₁ often grazes zero, so the plasmon can be many eV wide, and another zero could have counted. Its energy hasn't been tested against measurement."], "values": {"unscreened_plasma_energy_of_free_electrons_eV": 3.65, "least_unscreened_plasma_energy_over_polarisations_eV": 3.59, "polarisation_of_plasmon_and_onset": "none, as they are those of the mean ε", "lowest_plasmon_eV": 12.24, "interband_onset_eV": null, "reflectance_percent": {"450 nm": 45, "550 nm": 56, "633 nm": 56, "650 nm": 56}, "permittivity_at_633_nm": {"ε1": -0.72, "ε2": 21}, "dip_in_reflectance": {"wavelength_nm": 440, "reflectance_percent": 45}, "interband_ε2": {"0.5 eV": 21, "0.75 eV": 13, "1 eV": 24, "1.25 eV": 28, "1.5 eV": 24, "2 eV": 20, "3 eV": 13, "5 eV": 5.4}, "plasmonic_quality_−ε1/ε2_at_633_nm": 0.03, "colour_CIELAB": {"L*": 79, "a*": -2, "b*": 8, "C*": 8}, "sunlight_absorbed_by_an_opaque_piece_percent": 46, "daylight_through_a_10_nm_film_percent": 24, "width_of_hyperbolic_range_eV": 0.0, "absorption_of_a_small_sphere_in_water_um2_per_um3": {"400 to 700 nm": 17, "700 to 1350 nm": 5.1}, "mean_interband_ε2_from_800_to_2500_nm": 22}, "structure": {"cell": {"a": 7.595, "c": 4.517}, "sites": [["Ca", "3f", 0.4003, 0, 0], ["Rh", "1a", 0, 0, 0], ["In", "3g", 0.7677, 0, 0.5], ["Sn", "2d", "1/3", "2/3", 0.5]], "relaxed_in": "r²SCAN", "starting_structure": "a calculated one from the Alexandria database"}, "ground_state": {"method": "r²SCAN", "program": "dft", "energy_above_hull_meV_per_atom": 30, "magnetic_order": "none"}, "notes_on_the_results": {"notes": ["The free electrons' plasma energy is 3.65 eV (3.7 across c and 3.6 along c). The mean ε₁ first rises through zero at 0.72 eV, but with an ε₂ of 15 that is too damped to count as a plasmon. The lowest zero that is sharp, or has little loss, is the plasmon at 12.24 eV.", "Up to 8 eV, the mean ε₂ of the transitions between bands has a local peak of 30 at 1.3 eV. It is already over 1 at 0.3 eV, the lowest energy that is looked at, so no onset is given. A clear window, in which it stays under 1 just above the plasmon, is looked for only where the plasmon lies under 5 eV.", "At 633 nm, by axis, ε is 3.1 + 22i across c and −8.3 + 20i along c. Depending on the polarisation, it reflects 53% across c and 63% along c, a contrast of 10 points.", "The absorption of a small sphere of it in water has no strong, clear peak between 0.5 and 5 eV, but rises to 99 μm² per μm³ by 5 eV. The sphere's plasmon needs ε₁ near −3.5 and a small ε₂.", "From 2.65 eV to 4.09 eV, ε₁ is negative for one polarisation and positive for another, and that is the widest of several such stretches. But to count as hyperbolic it has to be larger in size than ε₂ in both, and no such range is 0.05 eV wide. Within that stretch it comes nearest at 3.52 eV, where ε is −5.0 + 13i across c and 3.6 + 9.1i along c."]}, "run_times": {"this_property": ["r²SCAN single point with independent-particle optics (9 atoms, 360 k-points, 141 bands, k·p interpolation between the k-points): 1.8 min on 4 vCPUs (AMD EPYC)."]}}